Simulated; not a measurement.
{"material": "amorphous Zr₆₇Al₃₃ oxide", "nominal_atomic_percent": {"Al": 11.64, "O": 64.73, "Zr": 23.63}, "how_its_cells_were_made": "The learned potential PET-MAD-S 1.6 cooled 6 melts of about 102 atoms (starting temperature 3600 to 3900 K) at 79 to 87 K/ps, with its pressure corrected to DFT's, to 45% of their starting temperature, and then to 300 K in a few ps. VASP, in r²SCAN+rVV10 without spin, then relaxed each glass's atoms and volume at 0 K. Springs kept the hot anions from pairing. So fast a quench leaves more disorder than a real glass has, and the composition may really crystallise or unmix.", "cell": "Number 1 of 6. One cell's values scatter about the glass's.", "atoms_in_the_cell": {"Al": 12, "O": 66, "Zr": 24}, "structure": {"method": "A learned potential's quench, last relaxed in r²SCAN+rVV10 by our DFT code.", "cubic_cell_side_angstrom": 10.759, "positions_angstrom": {"Al": [[4.35, 9.45, 10.46], [3.63, 3.12, 9.45], [6.08, 7.18, 1.69], [0.84, 6.91, 2.87], [9.45, 1.52, 4.35], [2.45, 0.81, 8.92], [8.34, 8.12, 3.01], [4.12, 1.14, 0.85], [0.43, 9.4, 4.52], [7.07, 10.18, 8.27], [10.32, 10.2, 1.88], [8.15, 1.62, 7.43]], "O": [[0.4, 8.92, 9.35], [3.27, 0.14, 10.31], [2.48, 3.29, 3.36], [3.76, 7.67, 5.36], [0.18, 2.46, 4.82], [8.88, 10.67, 7.52], [7.09, 8.71, 7.03], [8.28, 4.7, 4.98], [8.51, 6.28, 10.27], [8.67, 6.43, 7.45], [5.98, 3.37, 6.63], [0.62, 0.82, 8.39], [5.25, 10.49, 0.96], [2.29, 6.21, 10.54], [2.12, 5.78, 3.33], [5.39, 4.29, 3.6], [1.82, 10.63, 4.47], [4.69, 9.94, 3.64], [10.18, 0.05, 5.25], [10.15, 6.12, 3.47], [3.89, 1.84, 8.31], [7.58, 3.92, 1.35], [3.41, 4.89, 6.0], [5.42, 1.53, 4.76], [8.16, 8.91, 9.3], [4.57, 2.78, 0.12], [9.67, 3.93, 10.63], [2.06, 2.49, 9.92], [1.53, 8.28, 3.65], [2.67, 10.49, 7.44], [8.41, 2.02, 5.77], [6.69, 5.25, 8.68], [5.18, 7.25, 3.23], [10.2, 1.37, 10.64], [0.41, 5.19, 5.67], [5.05, 1.9, 2.33], [2.04, 7.02, 7.43], [5.92, 7.81, 10.76], [10.05, 0.99, 2.65], [5.1, 5.66, 1.02], [7.27, 10.15, 4.65], [7.8, 6.68, 2.09], [7.8, 0.55, 9.59], [6.55, 0.88, 7.39], [5.67, 9.72, 9.24], [1.12, 9.58, 1.39], [9.24, 9.72, 0.61], [1.28, 2.96, 7.32], [7.49, 0.87, 1.38], [4.97, 7.09, 8.13], [10.16, 3.8, 2.34], [0.12, 4.87, 8.59], [4.85, 9.69, 6.36], [3.29, 8.37, 9.44], [3.02, 1.8, 5.74], [5.77, 6.22, 5.64], [9.82, 9.1, 3.21], [3.75, 4.73, 8.78], [0.19, 6.88, 1.21], [8.98, 2.87, 8.31], [3.45, 8.43, 1.08], [2.89, 0.69, 2.1], [7.01, 9.04, 2.25], [7.94, 7.69, 4.69], [7.9, 2.07, 3.43], [10.35, 8.26, 5.69]], "Zr": [[0.72, 4.14, 3.82], [1.17, 1.22, 6.23], [8.79, 4.89, 8.86], [4.1, 6.46, 10.08], [7.17, 9.93, 0.23], [9.3, 5.52, 1.28], [6.38, 0.34, 3.06], [3.46, 1.7, 3.77], [6.93, 3.27, 4.87], [8.69, 9.42, 5.87], [9.84, 10.4, 9.45], [1.65, 5.09, 7.23], [5.71, 8.37, 5.02], [9.01, 2.29, 1.34], [3.36, 8.48, 7.32], [4.69, 0.93, 6.67], [0.2, 2.82, 9.24], [9.35, 6.24, 5.51], [5.2, 5.1, 7.16], [7.04, 7.36, 8.74], [4.0, 5.85, 4.27], [1.47, 8.09, 10.73], [5.66, 3.81, 1.63], [2.9, 9.51, 2.72]]}}, "density": {"method": "The volume that VASP's r²SCAN+rVV10 gave after the learned potential's quench.", "known_error": "It was 4% from the measured density (root mean square) in 45 oxide glasses and dense films.", "g_per_cm3": 4.76}, "thermal_conductivity": {"method": "Calculated by the harmonic theory of Allen and Feldman, in r²SCAN+rVV10 without spin, by our plane-wave PAW DFT code. That relaxed the cell's atoms again at its volume, to 0.003 eV/Å, and found its force constants by perturbation theory, at 500 eV and Γ. They were interpolated to 4×4×4 wavevectors, with the long-ranged forces of the Born charges. A mode's diffusivity sums its couplings to the others by the heat flux, and we gave that sum's delta function a Gaussian's standard deviation of 1.2 meV, which is four spacings of the lower half of the modes. The modes have Bose–Einstein statistics, and the structure is frozen at every temperature. Anharmonicity, the long free paths of sound waves, any electrons' heat and a film's interfaces are left out.", "known_error": "It usually reads low, and it failed its check on films. For about 55 bulk oxide glasses at room temperature, it gave a median 0.8 of the measured value, and 0.65 to 1.1 for eight in ten. About a quarter of those were measured as diffusivities, which we multiplied by our own heat capacities. For 19 oxide and nitride films the median was 0.8 too, but that range was 0.5 to 1.6, and it predicted the changes between one laboratory's films no better than assuming none. In–Zn and In–Ga–Zn oxides read 0.45 to 0.75, and no oxide of Hf or Zr could be checked. Other temperatures are nearly unchecked, and the cold values can be much lower still, as Si₃N₄'s was at 100 K.", "at_300_k_w_per_m_k": 1.02, "along_x_y_and_z_at_300_k_w_per_m_k": [0.976, 1.06, 1.02], "by_temperature_w_per_m_k": {"100 K": 0.452, "150 K": 0.663, "200 K": 0.821, "250 K": 0.935, "300 K": 1.02, "400 K": 1.12, "500 K": 1.18, "600 K": 1.22}}, "dielectric_response": {"method": "Perturbation theory in r²SCAN+rVV10 by our DFT code, on a shifted 2×2×2 mesh, with the ions' part from the harmonic modes at Γ. One soft mode can dominate that part in a cell.", "known_error": "These weren't themselves checked against measurements. In 356 oxide cells both constants were a median 2% above those of a method in VASP, whose static constant erred by about 25% against measured oxides. That one was 1.6 to 1.8 times too high for five of nine films with much La or Zr, and only 0.4 to 0.6 of the four highest measured constants, those of Nb₂O₅, SrTa₂O₆, LaLuO₃ and a bismuth borate.", "electronic_dielectric_constant": 4.11, "static_dielectric_constant": 19.0, "mean_born_charges_e": {"Al": 2.97, "O": -2.37, "Zr": 5.03}}, "run_times": ["r²SCAN+rVV10 relaxation, perturbation theory with a field and Allen–Feldman sums in our DFT code (102 atoms): 476 s on 16 vCPUs (AMD EPYC)."]}